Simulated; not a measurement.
{"formula": "FePS", "space_group": "P2_1/c", "property": "point defect", "of": {"defect": "O on S's site"}, "method": {"name": "r²SCAN supercell at one k-point, searched from several starting structures in PBEsol, corrected for its size, and set against HSE06's band edges", "program": "VASP 6.6.1, with our DFT code for the band edges and the permittivity, and pydefect 0.10.1 for the correction", "known_error": "This sort of defect wasn't checked systematically, but donors' levels deeper than 0.1 eV were 0.4 eV from measured ones on average, and anion vacancies' 0.6 eV; formation energies were 0.5 eV off for Schottky and Frenkel pairs, nearly all in halides, and a like calculation of neutral oxygen vacancies was 0.8 eV off."}, "notes": ["Charges from +4 to −2 were calculated, in a supercell of 72 atoms whose images lie 10.5 Å apart. There, at one mean-value k-point, away from Γ, VASP relaxed 24 defect structures with PBEsol, and then, with r²SCAN, the best at each charge that the defect held. A relaxation stops, often at its first step in the second functional, once it is predicted to gain under 4 meV more in the first or 8 meV in the second, and that gain is counted. One that runs out of steps may have up to 50 meV left. The size correction (after Kumagai and Oba) uses a static permittivity of 27 to 31 by axis.", "O₂ is taken as no richer than at 1000 K and 1 bar, and all else is at 0 K."], "caution": "Some of these results are doubtful; see the notes after them.", "structure": {"cell": {"a": 5.5, "b": 5.489, "c": 5.544, "beta": 111.11}, "sites": [["Fe", "4e", 0.2235, 0.0008, 0.2075], ["P", "4e", 0.3524, 0.6264, 0.1266], ["S", "4e", 0.1596, 0.1255, 0.8162]], "relaxed_in": "r²SCAN", "starting_structure": "a calculated one from the Materials Project"}, "values": {"host_band_gap_eV": 1.2, "stable_charges": [2, 1, 0, -1], "further_charges_may_be_stable": true, "transition_levels": [{"charges": "+2/+1", "above_valence_band_eV": 0.6, "below_conduction_band_eV": 0.59}, {"charges": "+1/0", "above_valence_band_eV": 0.65, "below_conduction_band_eV": 0.55}, {"charges": "0/-1", "above_valence_band_eV": 0.86, "below_conduction_band_eV": 0.34}], "formation_energy_with_fermi_level_at_valence_band_top_eV": {"+2": 1.21, "+1": 1.81, "0": 2.46, "-1": 3.32, "-2": 4.81}, "formation_energy_with_fermi_level_in_mid_gap_eV": 2.4, "growth_for_these_energies": {"favours_the_defect": "most", "chemical_potentials_from_elements_at_0_K_eV": {"O": -3.0, "S": -0.38}, "in_equilibrium_with": ["the phases into which the crystal would decompose, in its place", "solid FeP₂ from the Materials Project", "solid FeS₂ from the Materials Project", "solid Fe₄S₅ from Alexandria", "solid FeP₂O₆ from the Materials Project"]}, "unpaired_electrons": {"+2": 2, "+1": 1, "0": 0, "-1": 1}, "capture_of_a_carrier": {"charge_before": 1, "captures": "hole", "zero_phonon_line_eV": 0.6, "relaxation_energy_eV": 0.34, "mean_phonon_energy_meV": 32, "huang_rhys_factor": 10.7, "classical_barrier_to_nonradiative_capture_eV": 0.05, "emission_peak_if_radiative_eV": null, "emission_width_at_300_K_eV": null}}, "ground_state": {"method": "r²SCAN", "program": "our DFT code", "energy_above_hull_meV_per_atom": 37, "magnetic_order": "none"}, "notes_on_the_results": {"notes": ["Aligned by the mean electrostatic potential, HSE06's valence-band top lies 0.45 eV below r²SCAN's, and its conduction-band bottom 0.09 eV above r²SCAN's, whose gap is 0.65 eV with the supercell's settings. Unless it is said below, a deep level stays put while those edges move, so its depth changes by that edge's shift.", "At a charge of 0, it has 1 P at 1.79 Å and 3 Fe at 2.10 to 2.37 Å, where S had 3 Fe at 2.19 Å and 1 P at 2.22 Å. At a charge of −1, with one unpaired electron and 64% of the atoms' spin on two Fe, it has 1 P at 1.71 Å and 3 Fe at 2.24 to 2.31 Å, where S had 3 Fe at 2.19 Å and 1 P at 2.22 Å. At a charge of +1, with one unpaired electron and 68% of the atoms' spin on two Fe, it has 1 P at 1.79 Å and 3 Fe at 2.05 to 2.37 Å, where S had 3 Fe at 2.19 Å and 1 P at 2.22 Å. At a charge of +2, with two unpaired electrons and 63% of the atoms' spin on four Fe, it has 1 P at 1.74 Å and 3 Fe at 2.04 to 2.40 Å, where S had 3 Fe at 2.19 Å and 1 P at 2.22 Å. At a charge of +3, with three unpaired electrons and 66% of the atoms' spin on five Fe, it has 1 P at 1.74 Å and 3 Fe at 2.06 to 2.39 Å, where S had 3 Fe at 2.19 Å and 1 P at 2.22 Å.", "These energies put the crystal 15 meV per atom above its competing phases of other formulas, which is within the functional's error, so it is taken as level with them, which narrows the chemical potentials' range or fixes them.", "At a charge of +1 the defect can capture a hole from the valence-band top, which frees 0.60 eV. The atoms then move, by 1.9 amu^½ Å in mass-weighted distance, and give 0.34 eV to phonons, so the emission peaks at 0.26 eV. By the forces that set off that motion, the phonons' mean energy is 32 meV, and so the Huang–Rhys factor is 11. That makes the band 0.25 eV wide at half its height in the cold, and 0.33 eV at 300 K. The two states' parabolas cross 0.05 eV up, which is the classical barrier to capture without light. Any error in HSE06's gap passes into these energies. Stiff modes rule the phonons' mean energy, so the Huang–Rhys factor is a lower bound. By these energies so much of what the capture frees goes to phonons that it would hardly give light, so its peak and width are only for information. In our tests in GaN, this method's emission peaks were 0.15 to 0.9 eV too low.", "The spin isn't settled, since with five unpaired electrons the charge of +3 lies only about 0.02 eV higher than with three.", "At a charge of +3 the last hole lies on the host, is repelled by the defect, and is bound by less than the valence-band top moves from r²SCAN to HSE06, so that charge isn't counted. Whether a charge more positive than +2 is stable isn't known, since that turns on an energy that this method can't give.", "These numbers aren't settled, and are only for information. With the Fermi level at the valence-band top, the formation energy came out at 2.39 eV at a charge of +4 and 0.95 eV at +3. Counted from the valence-band top, the runs put the level (+3/+2) at 0.26 eV.", "The charges +1 and 0 are stable by 0.10 eV at most, which is within this method's error, so they may not all be stable. Each charge's spin was chosen at a k-point that splits degenerate levels, and in PBEsol unless another came close there, so a higher one may be the true one. An electron that might trap itself beside it wasn't sought. Only the nearest neighbours are listed, so longer bonds may be left out. HSE06 may make the gap of a non-magnetic compound of Fe far too wide, as it does pyrite's by over 1 eV, so levels may lie nearer one edge or both than is given. The edges' error also passes into the formation energies of charged states, and of those with a shallow or localised carrier.", "The remaining notes are on the crystal's structure and ground state.", "The crystal lies 37 meV per atom above another structure of this formula, one from our own calculations in space group P2_1/c too but with its atoms arranged differently.", "At its size, the gap in r²SCAN is typically 20 to 40% too narrow, by our tests, and can be under half the real one."]}, "run_times": {"this_property": ["Our DFT code, r²SCAN single point (12 atoms, 72 k-points): 7 s on 4 vCPUs (AMD EPYC).", "Our DFT code, HSE06 single point with band energies (12 atoms, 96 k-points, bands at 4 k-points): 2.2 min on 16 vCPUs (AMD EPYC).", "Our DFT code, r²SCAN single point with band energies (12 atoms, 144 k-points, bands at 4 k-points): 12 s on 4 vCPUs (AMD EPYC).", "Our DFT code, r²SCAN DFPT Γ-point phonons, permittivity and Born charges with their ground state (12 atoms, 150 k-points, further k-points of its own for the field's response): 37 s on 16 vCPUs (AMD EPYC).", "pydefect, finite-size charge corrections, 30 runs: 2 to 3 s each on 4 vCPUs (AMD EPYC), summing to 69 s.", "Its runs, timed or not, include those on the perfect crystal, and any on an element, but not those behind its hull of competing phases."]}}